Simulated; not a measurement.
{"formula": "RbNa2BiF6", "space_group": "R3", "property": "orbital make-up of the electronic states", "method": {"name": "r²SCAN, with Löwdin's projections of the states", "program": "our DFT code", "known_error": "In our tests on 61 crystals, our DFT code and VASP agreed within 0.05 eV on a centre and 1 point on a share nine times in ten, but another choice of orbitals often changes a share by 10 to 60% of itself, and typically moves a centre by 0.1 eV, or by 0.3 for an early metal's d and 0.7 for a metal's p."}, "notes": ["Our DFT code projects the states on free atoms' orbitals, made orthogonal by Löwdin's method, and our own script averages over energy, so counts and shares are approximate.", "A shell's centre is the mean energy of the middle 80% of its filled states, over all its element's atoms, and its marks are the means around their 10% and 90% points. Its count includes its share of the bonds, so a formally empty shell has one too.", "What a shell has below the lowest energy that is counted, as in the 2s bands of N, O and F, is left out, so its count can be short.", "Energies are from the valence-band top, and states are counted down to −12 eV, or −17 for Rb 4p and Bi 6s. A shell may have gaps between its marks, so its centre is a mean and needn't be a level. Weight in a distant band can pull a mark far out, and the centre too.", "The shares of the highest filled and the lowest empty state are means over any states that are degenerate with them. Those within 0.3 eV can differ, since a flatter band nearby can outweigh that state.", "The rest of the states lies in shells that aren't named, such as most elements' outer s, or in no orbital, as between the atoms. Most metals' empty p shells aren't projected on, so their neighbours' counts and shares take in part of that weight.", "These states are calculated without spin–orbit coupling, which would split Bi 6p and Rb 4p.", "The remaining notes are on the crystal's structure and ground state.", "Without spin–orbit coupling, the gap in r²SCAN of a compound of Pb, Bi or Po can be far wider than the real one, as it is in PbTe and Bi₂Te₃.", "With spin–orbit coupling a gap in r²SCAN is usually too narrow, so it needn't be nearer the real one than the gap without."], "values": {"filled_shells": {"Rb 4p": {"electrons_per_atom": 6.0, "centre_eV": -7.79, "lower_mark_eV": -7.8, "upper_mark_eV": -7.7}, "Bi 6s": {"electrons_per_atom": 1.8, "centre_eV": -7.09, "lower_mark_eV": -8.6, "upper_mark_eV": 0.0}, "Bi 6p": {"electrons_per_atom": 1.0, "centre_eV": -3.41, "lower_mark_eV": -3.6, "upper_mark_eV": -2.1}, "F 2p": {"electrons_per_atom": 5.7, "centre_eV": -2.06, "lower_mark_eV": -3.4, "upper_mark_eV": -1.2}}, "shares_within_0.3_eV_of_the_valence_band_top_percent": {"F 2p": 75, "Bi 6s": 19, "Bi 6p": 2, "the rest": 3}, "shares_within_0.3_eV_of_the_conduction_band_bottom_percent": {"Bi 6p": 57, "F 2p": 14, "Bi 6s": 2, "the rest": 28}, "shares_of_the_highest_filled_state_percent": {"F 2p": 75, "Bi 6s": 21, "Bi 6p": 2, "the rest": 1}, "shares_of_the_lowest_empty_state_percent": {"Bi 6p": 55, "F 2p": 13, "Bi 6s": 1, "the rest": 31}}, "structure": {"cell": {"a": 6.12, "c": 15.097}, "sites": [["Rb", "3a", 0, 0, 0], ["Na", "3a", 0, 0, 0.2307], ["Na", "3a", 0, 0, 0.7443], ["Bi", "3a", 0, 0, 0.526], ["F", "9b", 0.0327, 0.3322, 0.8164], ["F", "9b", 0.1232, 0.7416, 0.2953]], "relaxed_in": "r²SCAN", "starting_structure": "a calculated one from the Alexandria database"}, "ground_state": {"method": "r²SCAN", "program": "our DFT code", "energy_above_hull_meV_per_atom": 16, "magnetic_order": "none"}, "notes_on_the_results": {"notes": ["The highest energy at which Rb 4p holds most of the states is −7.72 eV, and the next band begins 4.05 eV above that."]}, "run_times": {"this_property": ["Our DFT code, r²SCAN single point with density of states (10 atoms, 5×5×5 k-mesh, 11×11×11 k-mesh for the density of states): 15 s on 16 vCPUs (AMD EPYC)."]}}